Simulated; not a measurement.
{"formula": "KNi2Se3", "space_group": "R-3m", "property": "effective masses", "method": {"name": "r²SCAN without spin–orbit coupling or phonons, as the bare bands' conductivity masses, averaged over each edge's carriers at 300 K", "program": "The DFT code and BoltzTraP2 26.3.1", "known_error": "We have no test on the edges of a gap that may lie between d levels, whose masses depend strongly on the functional."}, "notes": ["A carrier's mass is the harmonic mean over directions.", "The distance to the next band is the least at one k-point, among the states within 0.1 eV of the edge.", "Coordinates of k are in the reciprocal axes of the conventional cell."], "caution": "Some of these results are doubtful; see the notes after them.", "values": {"electron_mass_mₑ": 0.38, "electron_masses_by_direction_mₑ": {"in the ab plane": 0.3, "along c": 0.76}, "electron_density_of_states_mass_mₑ": 0.82, "effective_density_of_conduction_states_at_300_K_per_cm3": 1.9e+19, "conduction_bottom_at": "zone-boundary point k = (0, 0.5, 1)", "distance_to_the_next_conduction_band_eV": 0.3, "hole_mass_mₑ": 1.6, "hole_masses_by_direction_mₑ": {"in the ab plane": 1.4, "along c": 2.4}, "hole_density_of_states_mass_mₑ": 6.6, "effective_density_of_valence_states_at_300_K_per_cm3": 4.3e+20, "valence_top_at": "zone-boundary point k = (0, 0.5, 1)", "distance_to_the_next_valence_band_eV": 0.03}, "structure": {"cell": {"a": 6.968, "c": 19.649}, "sites": [["K", "6c", 0, 0, 0.1986], ["Ni", "3a", 0, 0, 0], ["Ni", "9e", 0.5, 0, 0], ["Se", "18h", 0.1621, 0.8379, 0.6058]], "relaxed_in": "r²SCAN", "starting_structure": "a calculated one, made by putting other elements into a structure from the Materials Project or the Crystallography Open Database and relaxing it with the learned potential PET-OMat"}, "ground_state": {"method": "r²SCAN", "program": "dft", "energy_above_hull_meV_per_atom": 4, "magnetic_order": "none"}, "notes_on_the_results": {"notes": ["HSE06 puts the valence top near k = (0.25, 0.25, 0), so the holes' masses may differ from these.", "The gap of these bands, 0.51 eV, is well under HSE06's with spin–orbit coupling, 0.97, but HSE06 can overstate the gaps of such compounds, so either may be the nearer.", "The remaining notes are on the crystal's structure and ground state.", "At its size, the gap in r²SCAN is typically 20 to 40% too narrow, by our tests, and can be under half the real one."]}, "run_times": {"this_property": ["r²SCAN single point with band energies, 2 runs (12 atoms, 108 k-points): 17 s (bands at 1 k-point) and 22 s (bands at 32 k-points) on 4 vCPUs (Intel Xeon).", "r²SCAN single point with band energies, 5 runs (12 atoms, 108 k-points): from 8 s (bands at 172 k-points) to 48 s (bands at 320 k-points) on 16 vCPUs, summing to 99 s.", "BoltzTraP2, band interpolation and Boltzmann transport (12 atoms, 7 bands, 568 irreducible k-points): 17 s on 4 vCPUs (Intel Xeon).", "Together these used 30 vCPU-minutes."]}}